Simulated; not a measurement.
{"series": "Guests making the same hops into vacancies of amorphous W₃₉Si₂₃N₃₈: hop 3, between sites of W", "what_changes": "the guest", "about": "These values are gathered from the members' own records, and the series may have further members that aren't given here. A pair of members is compared in the methods that have both. The methods disagree on it if two put it in opposite orders, each by more than any stated margin, and it's otherwise too close to tell if one is within that margin. Signs are counted likewise. A percentage is null where the mean size is within the margin. Agreement between methods doesn't show that they're right.", "quantities": [{"quantity": "the energy of putting the guest on that site, against both elements, in eV", "methods_and_checks": ["Plane-wave PAW DFT, on paths that a learned potential proposed, in cells of 100 to 120 atoms that learned potentials quenched. The other methods are single points on them, and PBEsol's and RPBE's are scaled to their own volumes. This sort of host hasn't been checked. In metallic glasses, changes between guests in the main method's mean activation over the host's own atom missed those in measured activation energies of diffusion by 105% of their size. Sites differ, and one guest's barriers in one host scatter by a median 60% of their mean."], "members": [{"member": "Li", "r²SCAN": 0.5, "PBEsol": 0.6, "RPBE": 0.38}, {"member": "Be", "r²SCAN": 1.06, "PBEsol": 1.2, "RPBE": 0.78}, {"member": "B", "r²SCAN": 1.83, "PBEsol": 2.08, "RPBE": 1.7}, {"member": "Na", "r²SCAN": 1.94, "PBEsol": 2.16, "RPBE": 2.01}, {"member": "Mg", "r²SCAN": 0.8, "PBEsol": 0.89, "RPBE": 0.76}, {"member": "Al", "r²SCAN": 0.76, "PBEsol": 0.84, "RPBE": 0.64}, {"member": "Si", "r²SCAN": 1.33, "PBEsol": 1.13, "RPBE": 1.13}, {"member": "K", "r²SCAN": 4.34, "PBEsol": 4.33, "RPBE": 4.49}, {"member": "Ti", "r²SCAN": -1.58, "PBEsol": -1.48, "RPBE": -1.44}, {"member": "V", "r²SCAN": -0.9, "PBEsol": -0.78, "RPBE": -0.82}, {"member": "Cr"}, {"member": "Mn"}, {"member": "Fe"}, {"member": "Co"}, {"member": "Ni"}, {"member": "Cu", "r²SCAN": 1.3, "PBEsol": 1.38, "RPBE": 1.15}, {"member": "Zn", "r²SCAN": 1.54, "PBEsol": 1.59, "RPBE": 1.41}, {"member": "Ga", "r²SCAN": 1.56, "PBEsol": 1.54, "RPBE": 1.42}, {"member": "Ge", "r²SCAN": 1.89, "PBEsol": 1.72, "RPBE": 1.62}, {"member": "Y", "r²SCAN": -0.04, "PBEsol": -0.11, "RPBE": -0.03}, {"member": "Zr", "r²SCAN": -1.27, "PBEsol": -1.23, "RPBE": -1.19}, {"member": "Nb", "r²SCAN": -1.11, "PBEsol": -1.01, "RPBE": -1.02}, {"member": "Mo", "r²SCAN": -0.4, "PBEsol": -0.35, "RPBE": -0.38}, {"member": "Ru", "r²SCAN": -0.2, "PBEsol": 0.01, "RPBE": -0.2}, {"member": "Rh", "PBEsol": -0.15, "RPBE": -0.35}, {"member": "Ag", "r²SCAN": 2.13, "PBEsol": 2.04, "RPBE": 1.97}, {"member": "In", "r²SCAN": 2.49, "PBEsol": 2.49, "RPBE": 2.5}, {"member": "Sn", "r²SCAN": 2.66, "PBEsol": 2.53, "RPBE": 2.48}, {"member": "Sb", "r²SCAN": 3.02, "PBEsol": 2.76, "RPBE": 2.69}, {"member": "La", "r²SCAN": 1.81, "PBEsol": 1.63, "RPBE": 1.63}, {"member": "Hf", "r²SCAN": -1.26, "PBEsol": -1.19, "RPBE": -1.11}, {"member": "Ta", "r²SCAN": -0.97, "PBEsol": -0.88, "RPBE": -0.88}, {"member": "Re", "r²SCAN": 0.2, "PBEsol": 0.35, "RPBE": 0.23}, {"member": "Ir", "r²SCAN": -0.11, "PBEsol": 0.14, "RPBE": -0.09}, {"member": "Pt", "PBEsol": 0.31, "RPBE": 0.14}, {"member": "Au", "r²SCAN": 1.74, "PBEsol": 1.7, "RPBE": 1.61}, {"member": "Bi", "r²SCAN": 4.05, "PBEsol": 3.69, "RPBE": 3.68}]}, {"quantity": "the guest's binding to the vacancy, positive where they attract, in eV", "methods_and_checks": ["Plane-wave PAW DFT, on paths that a learned potential proposed, in cells of 100 to 120 atoms that learned potentials quenched. The other methods are single points on them, and PBEsol's and RPBE's are scaled to their own volumes. This sort of host hasn't been checked. In metallic glasses, changes between guests in the main method's mean activation over the host's own atom missed those in measured activation energies of diffusion by 105% of their size. Sites differ, and one guest's barriers in one host scatter by a median 60% of their mean."], "members": [{"member": "Li", "r²SCAN": 0.88, "PBEsol": 0.78, "RPBE": 0.86}, {"member": "Be", "note": "The guest's places with and without the vacancy are 1.4 Å apart, so the difference between two sites might count as binding."}, {"member": "B", "note": "The guest's places with and without the vacancy are 2.1 Å apart, so the difference between two sites would count as binding."}, {"member": "Na", "note": "The guest's places with and without the vacancy are 1.5 Å apart, so the difference between two sites might count as binding."}, {"member": "Mg", "r²SCAN": 1.03, "PBEsol": 0.96, "RPBE": 1.04}, {"member": "Al", "note": "Its record lists a doubt.", "r²SCAN": 0.71, "PBEsol": 0.69, "RPBE": 0.66}, {"member": "Si", "r²SCAN": 0.43, "PBEsol": 0.44, "RPBE": 0.44}, {"member": "K", "note": "The guest's places with and without the vacancy are 1.6 Å apart, so the difference between two sites might count as binding."}, {"member": "Ti", "r²SCAN": 0.26, "PBEsol": 0.23, "RPBE": 0.28}, {"member": "V", "r²SCAN": 0.11, "PBEsol": -0.02, "RPBE": 0.06}, {"member": "Cr"}, {"member": "Mn"}, {"member": "Fe"}, {"member": "Co"}, {"member": "Ni"}, {"member": "Cu", "r²SCAN": 0.92, "PBEsol": 0.84, "RPBE": 0.93}, {"member": "Zn", "note": "Its record lists a doubt.", "r²SCAN": 1.13, "PBEsol": 1.02, "RPBE": 1.11}, {"member": "Ga", "note": "Its record lists a doubt.", "r²SCAN": 1.05, "PBEsol": 0.98, "RPBE": 1.04}, {"member": "Ge", "note": "Its record lists a doubt.", "r²SCAN": 0.92, "PBEsol": 0.88, "RPBE": 0.9}, {"member": "Y", "note": "The guest's places with and without the vacancy are 1.2 Å apart, so the difference between two sites might count as binding."}, {"member": "Zr", "r²SCAN": 0.64, "PBEsol": 0.59, "RPBE": 0.63}, {"member": "Nb", "r²SCAN": 0.1, "PBEsol": 0.11, "RPBE": 0.14}, {"member": "Mo", "PBEsol": 0.09, "RPBE": 0.09}, {"member": "Ru", "r²SCAN": 0.31, "PBEsol": 0.31, "RPBE": 0.32}, {"member": "Rh", "r²SCAN": 0.56, "PBEsol": 0.55, "RPBE": 0.56}, {"member": "Ag", "r²SCAN": 1.33, "PBEsol": 1.2, "RPBE": 1.31}, {"member": "In", "r²SCAN": 1.54, "PBEsol": 1.42, "RPBE": 1.52}, {"member": "Sn", "r²SCAN": 1.42, "PBEsol": 1.29, "RPBE": 1.36}, {"member": "Sb", "r²SCAN": 1.77, "PBEsol": 1.66, "RPBE": 1.79}, {"member": "La", "note": "The guest's places with and without the vacancy are 1.4 Å apart, so the difference between two sites might count as binding."}, {"member": "Hf", "r²SCAN": 0.54, "PBEsol": 0.51, "RPBE": 0.56}, {"member": "Ta", "r²SCAN": 0.05, "PBEsol": 0.07, "RPBE": 0.09}, {"member": "Re", "PBEsol": 0.21, "RPBE": 0.14}, {"member": "Ir", "PBEsol": 0.47, "RPBE": 0.45}, {"member": "Pt", "r²SCAN": 1.01, "PBEsol": 0.87, "RPBE": 0.98}, {"member": "Au", "r²SCAN": 1.37, "PBEsol": 1.25, "RPBE": 1.34}, {"member": "Bi", "r²SCAN": 1.91, "PBEsol": 1.76, "RPBE": 1.93}]}, {"quantity": "the hop's barrier, in eV", "methods_and_checks": ["Plane-wave PAW DFT, on paths that a learned potential proposed, in cells of 100 to 120 atoms that learned potentials quenched. The other methods are single points on them, and PBEsol's and RPBE's are scaled to their own volumes. This sort of host hasn't been checked. In metallic glasses, changes between guests in the main method's mean activation over the host's own atom missed those in measured activation energies of diffusion by 105% of their size. Sites differ, and one guest's barriers in one host scatter by a median 60% of their mean."], "members": [{"member": "Li", "r²SCAN": 0.09, "PBEsol": 0.04, "RPBE": 0.03}, {"member": "Be", "r²SCAN": 0.33, "PBEsol": 0.33, "RPBE": 0.3}, {"member": "B", "note": "Its record lists a doubt.", "r²SCAN": 1.36, "PBEsol": 1.37, "RPBE": 1.28}, {"member": "Na", "note": "From both sites the guest relaxed to within 1 Å of one place, so it makes no hop between them."}, {"member": "Mg", "note": "From both sites the guest relaxed to within 1 Å of one place, so it makes no hop between them."}, {"member": "Al", "note": "Its record lists a doubt.", "r²SCAN": 0.06, "PBEsol": 0.03, "RPBE": 0.02}, {"member": "Si", "r²SCAN": 0.23, "PBEsol": 0.2, "RPBE": 0.17}, {"member": "K", "note": "From both sites the guest relaxed to within 1 Å of one place, so it makes no hop between them."}, {"member": "Ti", "r²SCAN": 0.52, "RPBE": 0.28}, {"member": "V", "r²SCAN": 0.74, "PBEsol": 0.59, "RPBE": 0.45}, {"member": "Cr"}, {"member": "Mn"}, {"member": "Fe"}, {"member": "Co"}, {"member": "Ni"}, {"member": "Cu", "r²SCAN": 0.44, "PBEsol": 0.35, "RPBE": 0.26}, {"member": "Zn", "note": "Its record lists a doubt.", "r²SCAN": 0.12, "PBEsol": 0.06, "RPBE": 0.05}, {"member": "Ga", "note": "Its record lists a doubt.", "r²SCAN": 0.15, "PBEsol": 0.06, "RPBE": 0.06}, {"member": "Ge", "note": "Its record lists a doubt.", "PBEsol": 0.07}, {"member": "Y", "note": "From both sites the guest relaxed to within 1 Å of one place, so it makes no hop between them."}, {"member": "Zr", "RPBE": 0.29}, {"member": "Nb", "r²SCAN": 0.63, "PBEsol": 0.57, "RPBE": 0.4}, {"member": "Mo", "r²SCAN": 0.94, "PBEsol": 0.8, "RPBE": 0.64}, {"member": "Ru", "r²SCAN": 1.39, "PBEsol": 1.27, "RPBE": 1.05}, {"member": "Rh", "r²SCAN": 1.38, "PBEsol": 1.26, "RPBE": 1.03}, {"member": "Ag", "r²SCAN": 0.41, "RPBE": 0.23}, {"member": "In", "note": "From both sites the guest relaxed to within 1 Å of one place, so it makes no hop between them."}, {"member": "Sn", "note": "From both sites the guest relaxed to within 1 Å of one place, so it makes no hop between them."}, {"member": "Sb", "r²SCAN": 0.88, "PBEsol": 0.69, "RPBE": 0.8}, {"member": "La", "note": "From both sites the guest relaxed to within 1 Å of one place, so it makes no hop between them."}, {"member": "Hf", "r²SCAN": 0.42, "PBEsol": 0.41, "RPBE": 0.33}, {"member": "Ta", "r²SCAN": 0.63, "PBEsol": 0.56, "RPBE": 0.38}, {"member": "W", "r²SCAN": 0.93, "PBEsol": 0.76, "RPBE": 0.6}, {"member": "Re", "r²SCAN": 1.11, "PBEsol": 0.97, "RPBE": 0.74}, {"member": "Ir", "r²SCAN": 1.46, "PBEsol": 1.32, "RPBE": 1.02}, {"member": "Pt", "r²SCAN": 1.31, "PBEsol": 1.12, "RPBE": 0.99}, {"member": "Au", "r²SCAN": 0.67, "PBEsol": 0.56, "RPBE": 0.41}, {"member": "Bi", "r²SCAN": 0.62, "PBEsol": 0.46, "RPBE": 0.58}]}, {"quantity": "the energy of forming the vacancy beside the guest and making the hop, over that for the host's own atom, in eV", "methods_and_checks": ["Plane-wave PAW DFT, on paths that a learned potential proposed, in cells of 100 to 120 atoms that learned potentials quenched. The other methods are single points on them, and PBEsol's and RPBE's are scaled to their own volumes. This sort of host hasn't been checked. In metallic glasses, changes between guests in the main method's mean activation over the host's own atom missed those in measured activation energies of diffusion by 105% of their size. Sites differ, and one guest's barriers in one host scatter by a median 60% of their mean."], "members": [{"member": "Li", "r²SCAN": -1.72, "PBEsol": -1.5, "RPBE": -1.43}, {"member": "Be", "note": "The guest's places with and without the vacancy are 1.4 Å apart, so the difference between two sites might count as binding."}, {"member": "B", "note": "The guest's places with and without the vacancy are 2.1 Å apart, so the difference between two sites would count as binding."}, {"member": "Na", "note": "From both sites the guest relaxed to within 1 Å of one place, so it makes no hop between them."}, {"member": "Mg", "note": "From both sites the guest relaxed to within 1 Å of one place, so it makes no hop between them."}, {"member": "Al", "note": "Its record lists a doubt.", "r²SCAN": -1.57, "PBEsol": -1.42, "RPBE": -1.24}, {"member": "Si", "r²SCAN": -1.13, "PBEsol": -1.01, "RPBE": -0.87}, {"member": "K", "note": "From both sites the guest relaxed to within 1 Å of one place, so it makes no hop between them."}, {"member": "Ti", "r²SCAN": -0.67, "PBEsol": -0.51, "RPBE": -0.6}, {"member": "V", "r²SCAN": -0.3, "PBEsol": -0.16, "RPBE": -0.21}, {"member": "Cr"}, {"member": "Mn"}, {"member": "Fe"}, {"member": "Co"}, {"member": "Ni"}, {"member": "Cu", "r²SCAN": -1.41, "PBEsol": -1.25, "RPBE": -1.27}, {"member": "Zn", "note": "Its record lists a doubt.", "r²SCAN": -1.93, "PBEsol": -1.73, "RPBE": -1.67}, {"member": "Ga", "note": "Its record lists a doubt.", "r²SCAN": -1.83, "PBEsol": -1.69, "RPBE": -1.59}, {"member": "Ge", "note": "Its record lists a doubt.", "r²SCAN": -1.67, "PBEsol": -1.57, "RPBE": -1.42}, {"member": "Y", "note": "From both sites the guest relaxed to within 1 Å of one place, so it makes no hop between them."}, {"member": "Zr", "r²SCAN": -1.23, "PBEsol": -1.01, "RPBE": -0.94}, {"member": "Nb", "r²SCAN": -0.4, "PBEsol": -0.3, "RPBE": -0.33}, {"member": "Mo", "r²SCAN": -0.07, "PBEsol": -0.05, "RPBE": -0.06}, {"member": "Ru", "r²SCAN": 0.16, "PBEsol": 0.19, "RPBE": 0.13}, {"member": "Rh", "r²SCAN": -0.11, "PBEsol": -0.05, "RPBE": -0.13}, {"member": "Ag", "r²SCAN": -1.85, "PBEsol": -1.62, "RPBE": -1.68}, {"member": "In", "note": "From both sites the guest relaxed to within 1 Å of one place, so it makes no hop between them."}, {"member": "Sn", "note": "From both sites the guest relaxed to within 1 Å of one place, so it makes no hop between them."}, {"member": "Sb", "r²SCAN": -1.81, "PBEsol": -1.73, "RPBE": -1.59}, {"member": "La", "note": "From both sites the guest relaxed to within 1 Å of one place, so it makes no hop between them."}, {"member": "Hf", "r²SCAN": -1.04, "PBEsol": -0.86, "RPBE": -0.82}, {"member": "Ta", "r²SCAN": -0.35, "PBEsol": -0.27, "RPBE": -0.31}, {"member": "Re", "r²SCAN": 0.01, "PBEsol": -0.01, "RPBE": 0.0}, {"member": "Ir", "r²SCAN": 0.05, "PBEsol": 0.09, "RPBE": -0.04}, {"member": "Pt", "r²SCAN": -0.63, "PBEsol": -0.52, "RPBE": -0.6}, {"member": "Au", "r²SCAN": -1.64, "PBEsol": -1.45, "RPBE": -1.53}, {"member": "Bi", "r²SCAN": -2.21, "PBEsol": -2.06, "RPBE": -1.95}]}]}